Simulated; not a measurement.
{"material": "amorphous B₅₆Zn₂₁Si₁₅K₈ oxide", "family": "silicate glasses and oxynitrides", "design": {"base": "B", "second": "Si", "second_percent": 15, "third": "Zn", "third_percent": 21, "fourth": "K", "fourth_percent": 8, "nitrogen": 0}, "nominal_atomic_percent": {"B": 23.43, "K": 3.35, "O": 58.16, "Si": 6.28, "Zn": 8.79}, "method": "One cell of this glass, which learned potentials quenched from the melt and DFT then relaxed. One cell's values scatter about the glass's. Springs kept the hot anions from pairing. So fast a quench leaves more disorder than a real glass has, and the composition may really crystallise or unmix. VASP then calculated the cells in r²SCAN+rVV10 at one k-point, without spin. A cell counts as relaxed if no force is over 0.15 eV/Å. A learned potential proposes how the ions follow a strain or a field, and directions in which it slides are pinned. That can leave one cell's modulus a fifth too high. The moduli are Voigt's averages, an upper bound. Neighbours are counted within 1.32 times the cation's usual distance to its three nearest anions, and their means are over the cations. The mean bond length averages each kind of bond's median. The formation energy is from the elements' crystals and molecules, whose runs had their own cutoff and k-meshes, with no correction. The electrons' responses are plain r²SCAN's. The spectrum is of independent electrons on a finer mesh, with the empty bands raised by HSE06's shift. Tauc's line is fitted where α is 30,000 to 200,000 per cm, and no gap is given where it ends well below the cells' lowest transitions. The index is at 633 nm, from ε∞ in a finite field, with that spectrum's dispersion.", "check_against_measurements": {"summary": "Against measurements on dense films and bulk glasses of oxides and oxynitrides, this method's mean error, and its root-mean-square error in a change, were: density 1% low and 5% (45 cases); Young's modulus 18% low and 21% (29 cases); index 1% high and 3% (34 cases); dielectric constant κ 3% low and 37% (76 cases); Tauc gap 13% low and 23% (31 cases, and 1 with no value). Over amorphous materials of all sorts, they were 1% high and 2% for 50 bond lengths, and 1% high and 13% for 53 coordination numbers. No formation energy or thermal conductivity was compared.", "properties": {"density": {"bar": "met", "least_change_taken_as_resolved": "12%"}, "Young's modulus": {"bar": "missed, with an error in a change of 21% (23% among films), against a bar of 11% and 64% for predicting no change", "least_change_taken_as_resolved": "26%"}, "refractive index": {"bar": "missed, with an error in a change of 4.1% among films, against a bar of 3.5% and 19% for predicting no change", "least_change_taken_as_resolved": "7%"}, "dielectric constant κ": {"bar": "missed, with an error in a change of 37% (45% among films), against a bar of 15% and 90% for predicting no change", "least_change_taken_as_resolved": "57%"}, "Tauc gap": {"bar": "missed, with an error in a change of 23%, against a bar of 9% and 39% for predicting no change", "least_change_taken_as_resolved": "26%"}, "mean bond length": {"bar": "missed, with an error in a change of 2.7% among films, against a bar of 2% and 22% for predicting no change", "least_change_taken_as_resolved": "4%"}, "mean coordination number": {"bar": "missed, with an error in a change of 13% (15% among films), against a bar of 10% and 69% for predicting no change", "least_change_taken_as_resolved": "17%"}}}, "atoms_in_the_cell": {"B": 24, "K": 4, "O": 59, "Si": 6, "Zn": 9}, "density_g_per_cm3": 2.657, "youngs_modulus_gpa": 45.117, "mean_coordination": 3.953, "mean_bond_length_angstrom": 1.844, "formation_energy_ev_per_atom": -2.435, "static_dielectric_constant": 5.851, "refractive_index": 1.553, "tauc_gap_ev": 5.269, "bulk_modulus_gpa": 32.211, "shear_modulus_gpa": 17.811, "electronic_dielectric_constant": 2.377, "hse06_gap_between_levels_at_gamma_ev": 5.05, "failures": [], "structure_from_the_learned_potential": {"cubic_cell_side_angstrom": 10.948, "positions_angstrom": {"B": [[4.739, 4.376, 4.741], [0.307, 3.483, 0.272], [10.193, 10.168, 8.548], [2.419, 10.326, 1.398], [6.027, 10.449, 9.819], [4.217, 1.757, 4.694], [2.8, 3.462, 0.313], [7.87, 3.741, 6.0], [10.053, 8.853, 10.478], [7.46, 5.319, 0.047], [7.284, 9.627, 2.435], [5.338, 8.09, 3.008], [2.606, 7.663, 1.253], [10.382, 9.588, 4.14], [5.575, 4.445, 9.652], [5.614, 1.971, 9.204], [2.601, 0.262, 3.695], [9.253, 0.263, 2.706], [5.296, 9.851, 7.486], [10.196, 2.598, 2.203], [7.729, 9.085, 0.241], [2.456, 1.136, 10.605], [10.424, 9.32, 1.789], [9.848, 5.336, 10.235]], "K": [[2.695, 8.973, 9.155], [6.203, 6.896, 7.591], [9.779, 6.386, 2.114], [6.693, 2.19, 1.556]], "O": [[1.593, 10.596, 7.437], [2.145, 6.372, 8.36], [7.817, 10.826, 2.711], [3.106, 2.128, 0.362], [10.868, 7.43, 7.429], [8.587, 7.573, 6.153], [8.693, 8.834, 10.258], [7.031, 2.944, 6.639], [2.958, 7.304, 0.033], [3.691, 4.44, 0.566], [9.286, 1.699, 2.576], [5.322, 9.746, 8.892], [10.636, 8.47, 0.718], [10.707, 8.796, 3.034], [10.81, 6.127, 9.69], [5.944, 3.138, 9.89], [2.218, 0.296, 2.374], [6.317, 5.45, 10.215], [10.244, 3.812, 2.881], [8.586, 5.821, 10.336], [7.748, 5.128, 6.161], [9.869, 5.666, 4.694], [2.383, 6.786, 2.307], [4.256, 9.255, 6.845], [6.09, 9.289, 2.981], [0.575, 3.668, 5.123], [4.558, 4.817, 8.83], [9.96, 10.561, 1.593], [2.676, 10.067, 4.406], [2.526, 9.004, 1.7], [10.416, 0.552, 8.642], [1.884, 1.418, 9.422], [9.423, 9.627, 7.572], [0.135, 2.456, 1.151], [2.572, 4.148, 6.773], [2.982, 1.502, 4.184], [6.356, 10.327, 6.799], [4.997, 4.62, 3.416], [1.541, 3.896, 10.81], [5.345, 7.127, 2.05], [4.554, 8.084, 4.112], [6.596, 9.757, 10.86], [9.825, 10.792, 3.994], [10.828, 9.349, 9.495], [7.487, 4.862, 1.294], [4.972, 1.907, 8.032], [10.677, 9.025, 5.355], [8.859, 3.275, 5.141], [0.813, 2.216, 7.224], [4.518, 3.041, 5.13], [2.141, 7.528, 5.656], [10.114, 4.121, 10.805], [0.137, 4.784, 7.475], [6.089, 0.859, 9.909], [7.91, 8.728, 1.549], [7.592, 6.669, 3.92], [5.169, 0.811, 4.865], [4.728, 5.257, 5.777], [2.498, 10.777, 0.102]], "Si": [[1.059, 3.687, 6.672], [0.988, 0.926, 8.141], [9.892, 8.407, 6.621], [0.554, 6.177, 8.212], [10.114, 4.064, 4.484], [8.422, 6.264, 5.194]], "Zn": [[2.585, 7.939, 3.876], [2.986, 6.051, 6.377], [4.88, 9.821, 4.98], [2.262, 9.338, 6.237], [6.55, 5.689, 2.73], [6.383, 1.225, 6.443], [4.394, 3.596, 7.222], [3.937, 5.635, 2.089], [3.132, 5.729, 9.924]]}}, "structure_relaxed_by_dft": {"cubic_cell_side_angstrom": 10.977, "positions_angstrom": {"B": [[4.684, 4.403, 4.764], [0.377, 3.536, 0.326], [10.276, 10.161, 8.631], [2.524, 10.387, 1.346], [6.125, 10.417, 9.773], [4.1, 1.776, 4.685], [2.875, 3.499, 0.311], [7.82, 3.805, 6.009], [10.152, 8.797, 10.527], [7.474, 5.291, 0.078], [7.359, 9.623, 2.431], [5.313, 8.165, 2.987], [2.601, 7.709, 1.221], [10.454, 9.605, 4.169], [5.566, 4.395, 9.715], [5.632, 1.925, 9.199], [2.5, 0.24, 3.709], [9.352, 0.238, 2.691], [5.337, 9.872, 7.409], [10.264, 2.619, 2.246], [7.808, 9.053, 0.222], [2.525, 1.174, 10.585], [10.528, 9.295, 1.808], [9.884, 5.351, 10.296]], "K": [[2.759, 9.004, 9.155], [6.257, 6.825, 7.777], [9.786, 6.391, 2.147], [6.719, 2.15, 1.576]], "O": [[1.579, 10.617, 7.488], [2.131, 6.402, 8.397], [7.915, 10.821, 2.68], [3.189, 2.166, 0.3], [10.87, 7.421, 7.45], [8.583, 7.629, 6.196], [8.789, 8.773, 10.293], [6.918, 3.023, 6.585], [2.999, 7.326, 0.017], [3.765, 4.469, 0.595], [9.372, 1.676, 2.549], [5.5, 9.694, 8.799], [10.719, 8.421, 0.751], [10.771, 8.782, 3.072], [10.817, 6.178, 9.745], [5.955, 3.082, 9.905], [2.448, 0.339, 2.329], [6.321, 5.389, 10.282], [10.24, 3.828, 2.943], [8.593, 5.77, 10.36], [7.732, 5.193, 6.191], [9.862, 5.712, 4.74], [2.342, 6.843, 2.283], [4.243, 9.343, 6.813], [6.166, 9.308, 3.009], [0.538, 3.716, 5.193], [4.546, 4.779, 8.894], [10.077, 10.543, 1.589], [2.305, 10.067, 4.368], [2.526, 9.06, 1.634], [10.476, 0.523, 8.765], [1.914, 1.471, 9.423], [9.487, 9.64, 7.654], [0.239, 2.533, 1.238], [2.539, 4.147, 6.859], [2.832, 1.45, 4.318], [6.345, 10.381, 6.639], [4.968, 4.683, 3.448], [1.605, 3.943, 10.86], [5.337, 7.167, 2.067], [4.446, 8.265, 4.022], [6.693, 9.739, 10.826], [9.919, 10.817, 3.989], [10.928, 9.325, 9.556], [7.513, 4.887, 1.346], [4.981, 1.881, 8.023], [10.684, 9.047, 5.398], [8.843, 3.327, 5.193], [0.745, 2.209, 7.26], [4.381, 3.07, 5.107], [2.137, 7.552, 5.669], [10.201, 4.165, 10.903], [0.115, 4.784, 7.569], [6.114, 0.8, 9.881], [7.951, 8.708, 1.54], [7.59, 6.726, 3.941], [5.108, 0.865, 4.771], [4.694, 5.256, 5.831], [2.588, 10.84, 0.043]], "Si": [[1.023, 3.689, 6.744], [0.983, 0.929, 8.185], [9.911, 8.432, 6.667], [0.539, 6.198, 8.266], [10.11, 4.105, 4.54], [8.413, 6.329, 5.225]], "Zn": [[2.456, 8.016, 3.86], [2.936, 6.058, 6.395], [5.029, 9.886, 4.943], [2.245, 9.391, 6.233], [6.536, 5.728, 2.763], [6.307, 1.286, 6.38], [4.378, 3.606, 7.25], [3.908, 5.696, 2.106], [3.14, 5.751, 9.945]]}}, "run_times": ["melt and quench on the learned potential PET-MAD-S 1.6 (with VASP's single points, to correct its pressure), 6 runs (98 to 102 atoms): 7,270 to 8,060 s each on 4 vCPUs (AMD EPYC).", "r²SCAN+rVV10 relaxation in VASP, 6 runs (98 to 102 atoms): 639 to 3,858 s each on 16 vCPUs (AMD EPYC, Intel Xeon).", "r²SCAN response to a field in VASP, 4 runs (98 to 102 atoms): 689 to 2,084 s each on 16 vCPUs (AMD EPYC, Intel Xeon).", "r²SCAN+rVV10 force constants in VASP, 4 runs (98 to 102 atoms): 929 to 1,982 s each on 16 vCPUs (AMD EPYC, Intel Xeon).", "r²SCAN+rVV10 elastic constants in VASP, 6 runs (98 to 102 atoms): 1,375 to 2,979 s each on 16 vCPUs (AMD EPYC, Intel Xeon).", "HSE06 levels in VASP, 4 runs (98 to 102 atoms): 129 to 182 s each on 16 vCPUs (AMD EPYC, Intel Xeon).", "r²SCAN optical spectrum in VASP, 4 runs (98 to 102 atoms): 469 to 864 s each on 16 vCPUs (AMD EPYC, Intel Xeon)."]}